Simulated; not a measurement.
{"formula": "AsOF3", "space_group": "P1", "property": "electric field gradients and quadrupole couplings", "method": {"name": "r²SCAN+rVV10", "program": "dft", "known_error": "In our tests on 74 crystals, 83 quadrupole couplings of various elements lay typically 10% from the measured ones, and within 25% four times in five, though small ones can be far off."}, "notes": ["The gradients are for atoms at rest. Vzz is the tensor's principal value of largest size. A coupling is the size of eQVzz/h, for the isotope's tabulated quadrupole moment Q (Stone, IAEA, INDC(NDS)-0833, 2021). A site's number counts its element's sites in the structure's order.", "The remaining notes are on the crystal's structure and ground state.", "The gap of a halide in r²SCAN+rVV10 is typically 25 to 35% too narrow, by our tests."], "caution": "Some of these results are doubtful; see the notes after them.", "structure": {"cell": {"a": 5.243, "b": 5.217, "c": 5.27, "alpha": 87.98, "beta": 89.53, "gamma": 118.24}, "sites": [["As", "1a", 0, 0, 0], ["As", "1a", 0.4631, 0.8789, 0.6945], ["O", "1a", 0.1859, 0.7917, 0.8968], ["O", "1a", 0.6999, 0.7674, 0.7862], ["F", "1a", -0.1579, 0.7373, 0.237], ["F", "1a", 0.2812, 0.2141, 0.1847], ["F", "1a", 0.6341, 0.2287, 0.5958], ["F", "1a", 0.3281, 0.7146, 0.4262], ["F", "1a", 0.7966, 0.168, 0.0846], ["F", "1a", 1.1552, 0.2447, 0.7416]], "relaxed_in": "r²SCAN+rVV10", "starting_structure": "a guess, made by putting other elements into another crystal's structure, and relaxing or resizing it with learned potentials"}, "values": {"sites": {"As1": {"Vzz_1e21_V_per_m2": 4.14, "asymmetry": 0.82, "Vzz_axis": "at 71° to its shortest bond (to F)", "isotope": "75As", "quadrupole_coupling_size_MHz": 31.1, "highest_NQR_line_MHz": 17.2}, "As2": {"Vzz_1e21_V_per_m2": -11.4, "asymmetry": 0.8, "Vzz_axis": "at 37° to its shortest bond (to O)", "isotope": "75As", "quadrupole_coupling_size_MHz": 85.7, "highest_NQR_line_MHz": 47.2}, "O1": {"Vzz_1e21_V_per_m2": 16.8, "asymmetry": 0.52, "isotope": "17O", "quadrupole_coupling_size_MHz": 10.4, "highest_NQR_line_MHz": 2.98}, "O2": {"Vzz_1e21_V_per_m2": 16.1, "asymmetry": 0.69, "isotope": "17O", "quadrupole_coupling_size_MHz": 9.96, "highest_NQR_line_MHz": 2.77}, "F1": {"Vzz_1e21_V_per_m2": 21.5, "asymmetry": 0.04}, "F2": {"Vzz_1e21_V_per_m2": 20.7, "asymmetry": 0.02}, "F3": {"Vzz_1e21_V_per_m2": 22.6, "asymmetry": 0.02}, "F4": {"Vzz_1e21_V_per_m2": 22.4, "asymmetry": 0.02}, "F5": {"Vzz_1e21_V_per_m2": 18.9, "asymmetry": 0.15}, "F6": {"Vzz_1e21_V_per_m2": 19.8, "asymmetry": 0.06}}}, "ground_state": {"method": "r²SCAN+rVV10", "program": "dft", "energy_above_hull_meV_per_atom": 6, "magnetic_order": "none"}, "notes_on_the_results": {"notes": ["By Löwdin's projections, As1's p orbital along the axis of Vzz holds 0.59 electrons, and the two across it 0.58 each on average; As2's p orbital along the axis of Vzz holds 0.63 electrons, and the two across it 0.57 each on average. These counts move charge from anions to cations, so they compare only between sites with like neighbours, and to about 0.03 electron. In our tests an imbalance of under 0.2 electron followed the gradient poorly.", "Where the asymmetry is near 1, Vzz's sign and axis say little.", "The remaining notes are on the crystal's structure and ground state.", "The crystal's relaxation moved far from the starting structure.", "The crystal lies 6 meV per atom above another structure of this formula, one from our own calculations in space group P-1, made of separate As₄O₄F₁₂ molecules."]}, "run_times": {"this_property": ["r²SCAN+rVV10 single point with electric field gradients (10 atoms, 7×7×7 k-mesh): 13 s on 16 vCPUs (AMD EPYC).", "r²SCAN+rVV10 single point (10 atoms, 7×7×7 k-mesh): 13 s on 16 vCPUs (AMD EPYC).", "Together these used 6.9 vCPU-minutes."]}}